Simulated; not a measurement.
{"formula": "HfNi12Al3", "space_group": "P4/mmm", "property": "magnetic ground state among collinear orders", "method": {"name": "r²SCAN", "program": "dft", "known_error": "On metals of V to Ni other than oxides and halides in our tests, it told rightly whether a magnet has a net moment or is an antiferromagnet in 82 of 96, made strong magnets' net moments 14% too large on average, and gave moments to 13 of 22 that have no magnetic order. Its competing phases and elements may have used any of our builds. Put on one zero, their energies agreed within 0.13 meV per atom in nine of ten, but about one magnetic run in fifty ended in another state."}, "notes": ["The moments are spins alone, and a site's is that within a sphere whose radius is about 0.4 of its atom's shortest bond.", "A label such as Ni2 counts that element's sites, in the structure's order.", "The values with spin–orbit coupling rest on a further run, with no atom moved and the spins started along c. All the others leave it out.", "Moments that are too large can reverse the polarisation's sign, as they do in iron.", "In our tests r²SCAN made most magnetic metals' net moments too large, a few by over half. A weak moment can be several times too large, and even a large one may not be real."], "caution": "Some of these results are doubtful; see the notes after them.", "values": {"magnetic_order": "ferromagnetic", "kind_of_order_is_decided_in_this_method": false, "net_moment_μB_per_formula_unit": 2.47, "magnetisation_T": 0.16, "site_moments_μB": {"Hf": -0.04, "Ni2": 0.37, "Ni3": 0.34, "Ni4": 0.16, "Ni5": 0.34, "Al1": -0.03}, "spin_polarisation_at_fermi_level_percent": -71, "with_spin_orbit": {"sizes_of_spin_moments_μB": {"Ni": {"from": 0.01, "to": 0.35}}, "net_spin_moment_μB_per_formula_unit": 2.24}, "without_it_on_the_same_k_points": {"sizes_of_spin_moments_μB": {"Ni": {"from": 0.01, "to": 0.35}}, "net_spin_moment_μB_per_formula_unit": 2.25}, "list_of_orders": [{"order": "parallel spins", "energy_meV_per_magnetic_atom": 0}, {"order": "spins opposed in all of the Ni4–Ni4 pairs at 3.80 Å", "energy_meV_per_magnetic_atom": 1.2}, {"order": "no moments", "energy_meV_per_magnetic_atom": 27}]}, "structure": {"cell": {"a": 3.589, "c": 14.118}, "sites": [["Hf", "1a", 0, 0, 0], ["Ni", "1c", 0.5, 0.5, 0], ["Ni", "1d", 0.5, 0.5, 0.5], ["Ni", "2h", 0.5, 0.5, 0.2559], ["Ni", "4i", 0, 0.5, 0.1347], ["Ni", "4i", 0, 0.5, 0.3776], ["Al", "1b", 0, 0, 0.5], ["Al", "2g", 0, 0, 0.2565]], "relaxed_in": "r²SCAN", "starting_structure": "a calculated one from the Materials Project"}, "ground_state": {"method": "r²SCAN", "program": "dft", "energy_above_hull_meV_per_atom": 7}, "notes_on_the_results": {"notes": ["By their coarse meshes of k-points, the list's energies can be several meV off.", "The polarisation is averaged over about 0.1 eV, and is negative since it favours the minority spin.", "The magnetic order is undecided, since the lowest states are too close to rank with confidence. One of them has opposed spins and no net moment, and the values are for another.", "This is the lowest state found from ten collinear starts. The list's distances and energies, per magnetic atom, are from rougher runs with fewer k-points, on the structure relaxed from parallel spins. With the full k-points, and relaxed only where that promised a gain, the best other state lies 0.9 meV per magnetic atom higher. The atoms that count as magnetic here are 7/12 of the Ni."]}}